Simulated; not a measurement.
{"formula": "ZnS", "space_group": "P6_3mc", "property": "point defect", "of": {"defect": "F on S's site"}, "method": {"name": "DD-RSH-CAM supercell at one k-point, with the atoms relaxed from where r²SCAN left them after a search in PBEsol, and corrected for its size, with r²SCAN's changes of energy in a larger supercell of 96 atoms", "program": "VASP 6.6.1, with our DFT code for the band gap and the permittivities, and pydefect 0.10.1 for the correction", "known_error": "Seventeen donors' levels were 0.19 eV from measured ones on average, but the six deeper than 0.1 eV were 0.4 off and the worst 1.7; those tests had no larger supercell and no relaxation in the hybrid."}, "notes": ["Charges from +1 to −1 were calculated, in a supercell of 48 atoms whose images lie 9.8 Å apart. There, at one mean-value k-point, away from Γ, VASP relaxed 13 defect structures with PBEsol, and then, with r²SCAN, the best at each charge that the defect held. A relaxation stops, often at its first step in the second functional, once it is predicted to gain under 4 meV more in the first or 8 meV in the second, and that gain is counted. One that runs out of steps may have up to 50 meV left. The size correction (after Kumagai and Oba) uses a static permittivity of 8.2 to 8.8 by axis.", "Only the nearest neighbours are listed, so longer bonds may be left out.", "The remaining notes are on the crystal's structure and ground state.", "The gap in r²SCAN is typically 20 to 30% too narrow, by our tests."], "caution": "Some of these results are doubtful; see the notes after them.", "values": {"host_band_gap_eV": 4.15, "stable_charges": [1, -1], "transition_levels": [{"charges": "+1/-1", "above_valence_band_eV": 3.11, "below_conduction_band_eV": 1.05}]}, "structure": {"cell": {"a": 3.806, "c": 6.245}, "sites": [["Zn", "2b", "1/3", "2/3", 0], ["S", "2b", "1/3", "2/3", 0.3743]], "relaxed_in": "r²SCAN", "starting_structure": "a measured one from the Crystallography Open Database"}, "ground_state": {"method": "r²SCAN", "program": "our DFT code", "energy_above_hull_meV_per_atom": 0, "magnetic_order": "none"}, "notes_on_the_results": {"notes": ["VASP then relaxed the perfect cell and four of the defect's structures in DD-RSH-CAM, on the same lattice. The perfect cell's atoms hardly moved. The valence-band top is the perfect cell's highest level, moved by r²SCAN's step from its k-point to the true top, and the gap of 4.2 eV is DD-RSH-CAM's by our DFT code. DD-RSH-CAM's share of exact exchange falls from 100% at short range to 19% at long range, which is the inverse of the crystal's electronic permittivity, and is half way between at 0.4 Å.", "With r²SCAN, VASP also relaxed the states that are stable or nearly so in a larger supercell, of 96 atoms whose images lie 12.5 Å apart, and corrected them likewise. That changed their energies by +0.04 eV at +1, 0.00 eV at 0 and +0.02 eV at −1. DD-RSH-CAM wasn't run in that cell, and its energies at those charges are given the same changes.", "As the Fermi level rises through the gap, the defect's charge goes from +1 to −1. (+1/−1) lies 3.11 eV above the valence-band top and 1.05 eV below the conduction-band bottom. It takes more than one electron at once (negative U), and there the charge 0 lies 0.23 eV higher.", "Counting from the valence-band top, the study from r²SCAN's energies, in HSE06's gap of 3.4 eV, has (+1/−1) at 2.55 eV. That puts (+1/−1) 0.89 eV below HSE06's conduction-band bottom.", "At a charge of +1, it has 3 Zn at 2.14 to 2.17 Å, where S had 4 Zn at 2.33 Å (of which 1 Zn is now 3.28 Å away), and lies 0.4 Å off the site. At a charge of −1, it has 3 Zn at 1.97 to 2.41 Å, where S had 4 Zn at 2.33 Å (of which 1 Zn is now 3.00 Å away), and lies 1.1 Å off the site, and one Zn atom has moved 0.8 Å towards the defect's site.", "The defect's own relaxation in DD-RSH-CAM gained 0.04 eV at +1, 0.03 eV at 0 and 0.05 eV at −1.", "The following capture's numbers are only for information, and aren't settled, since one of its two states isn't counted as stable. At a charge of −1 the defect can capture a hole from the valence-band top, which frees 2.87 eV. The atoms then move, by 5.1 amu^½ Å in mass-weighted distance, and give 0.91 eV to phonons, so the emission peaks at 1.96 eV. Of that relaxation, 0.13 eV is the correction for the cell's size, mostly for the ions' polarisation beyond it. The motion and its forces are only those within the cell. By the forces that set off that motion, the phonons' mean energy is 28 meV, and so the Huang–Rhys factor is 33. That makes the band 0.38 eV wide at half its height in the cold, and 0.54 eV at 300 K. The two states' parabolas cross 1.0 eV up, which is the classical barrier to capture without light. Any error in DD-RSH-CAM's gap passes into these energies. This capture is at the level (0/−1), 2.87 eV above the valence-band top and 1.28 eV below the conduction-band bottom. That isn't among the levels above, since the state at a charge of 0 misses being stable by 0.23 eV where it comes nearest. In that state, with one unpaired electron and 50% of the atoms' spin on two Zn, it has 3 Zn at 2.04 to 2.26 Å, where S had 4 Zn at 2.33 Å (of which 1 Zn is now 2.83 Å away), and lies 0.7 Å off the site.", "Another form of this crystal is 3 meV per atom lower, so this one may be unstable to a distortion that this supercell can't hold."]}, "run_times": {"this_property": ["Our DFT code, r²SCAN DFPT permittivity and Born charges with their ground state (4 atoms, 245 k-points, further k-points of its own for the field's response): 11 s on 4 vCPUs (Intel Xeon 6975P-C).", "Our DFT code, RPA@r²SCAN dielectric matrix at one q-point with its ground state (4 atoms, 2×2×2 k-mesh, 703 empty bands, 150 eV screening cutoff): 4 s on 4 vCPUs (AMD EPYC).", "Our DFT code, DD-RSH-CAM single point (4 atoms, 144 k-points): 20 s on 16 vCPUs (AMD EPYC).", "Our DFT code, r²SCAN single point (4 atoms, 144 k-points): 4 s on 4 vCPUs (Intel Xeon 6975P-C).", "Our DFT code, HSE06 single point (4 atoms, 144 k-points): 5 s on 16 vCPUs (AMD EPYC).", "Our DFT code, r²SCAN single point with band energies (4 atoms, 320 k-points, bands at 4 k-points): 2 s on 4 vCPUs (AMD EPYC 9R45).", "Our DFT code, r²SCAN DFPT Γ-point phonons, permittivity and Born charges with their ground state (4 atoms, 245 k-points, further k-points of its own for the field's response): 39 s on 4 vCPUs (Intel Xeon Platinum 8488C).", "pydefect, finite-size charge corrections, 24 runs: 2 to 3 s each on 4 vCPUs, summing to 55 s.", "Its runs, timed or not, include those on the perfect crystal, and the semilocal search for the defect's structures."]}}